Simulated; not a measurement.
{"formula": "La4Bi3As", "space_group": "Cmmm", "property": "band gap", "method": {"name": "HSE06, without phonons or spin–orbit coupling, but for the values that name the coupling", "program": "dft", "known_error": "In our tests HSE06 closed several narrow gaps, of up to 0.3 eV, and an optical one of 0.75 eV. A zero can also be false where the real crystal has a lower symmetry."}, "structure": {"cell": {"a": 9.23, "b": 13.032, "c": 4.598}, "sites": [["La", "4g", 0.2373, 0, 0], ["La", "4j", 0, 0.2432, 0.5], ["Bi", "2c", 0.5, 0, 0.5], ["Bi", "4e", 0.25, 0.25, 0], ["As", "2d", 0, 0, 0.5]], "relaxed_in": "r²SCAN+rVV10", "starting_structure": "a calculated one from the Alexandria database"}, "values": {"band_gap_eV": 0.0, "band_gap_with_spin_orbit_eV": 0.0}, "ground_state": {"method": "r²SCAN+rVV10", "program": "dft", "energy_above_hull_meV_per_atom": 29, "band_gap_eV": 0.0, "band_gap_with_spin_orbit_eV": 0.0, "magnetic_order": "none"}, "notes_on_the_results": {"notes": ["The valence and conduction bands overlap, by at least 0.40 eV.", "When HSE06 is made self-consistent with spin–orbit coupling, any gap is still under 0.05 eV.", "The remaining notes are on the crystal's structure and ground state.", "Spin–orbit coupling takes the ground state's density of states at the Fermi level from 0.08 to 0.13 per eV per atom."]}, "run_times": {"this_property": ["HSE06 single point with band energies (8 atoms, 54 k-points, bands at 3 k-points): 25 s on 16 vCPUs (AMD EPYC).", "HSE06+SOC single point (8 atoms, 54 k-points): 2.8 min on 16 vCPUs (AMD EPYC).", "Together these used 51 vCPU-minutes."]}}